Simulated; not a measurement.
{"formula": "Fe3Pd3Pt2", "space_group": "Cmmm", "property": "band gap", "method": {"name": "HSE06, without phonons or spin–orbit coupling", "program": "dft", "known_error": "In our tests HSE06 closed several narrow gaps, of up to 0.3 eV, and an optical one of 0.75 eV. A zero can also be false where the real crystal has a lower symmetry."}, "notes": ["The remaining notes are on the crystal's structure and ground state.", "r²SCAN puts the magnetic metals Cr, Fe and Co too low in energy beside many of their compounds, so one that has been made can seem unstable, most of all where that element is among its competing phases.", "r²SCAN can give a metal moments that are too large, or that the real one lacks, and can choose the wrong order."], "structure": {"cell": {"a": 7.557, "b": 7.881, "c": 3.808}, "sites": [["Fe", "2a", 0, 0, 0], ["Fe", "4j", 0, 0.2534, 0.5], ["Pd", "2b", 0.5, 0, 0], ["Pd", "4h", 0.2373, 0, 0.5], ["Pt", "4e", 0.25, 0.25, 0]], "relaxed_in": "r²SCAN", "starting_structure": "a calculated one from the Open Quantum Materials Database"}, "values": {"band_gap_eV": 0.0}, "ground_state": {"method": "r²SCAN", "program": "dft", "energy_above_hull_meV_per_atom": 25, "band_gap_eV": 0.0, "band_gap_with_spin_orbit_eV": 0.0, "magnetic_order": "ferromagnetic"}, "notes_on_the_results": {"notes": ["Neither spin has a gap at the Fermi level in HSE06."]}, "run_times": {"this_property": ["HSE06 single point with band energies (8 atoms, 128 k-points, bands at 10 k-points, spin-polarised): 46 s on 16 vCPUs (AMD EPYC).", "HSE06 single point (8 atoms, 128 k-points, spin-polarised): 33 s on 16 vCPUs (AMD EPYC).", "Together these used 21 vCPU-minutes."]}}